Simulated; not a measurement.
{"formula": "CsGeI3", "space_group": "R3m", "property": "relaxed structure and ground state", "method": {"name": "PBE0", "program": "dft", "in_general": "The crystal is relaxed with density functional theory in a plane-wave PAW code, using PBE0, a hybrid functional with a quarter of exact exchange, with spin. DFT starts from a learned potential's guess (PET-MAD or PET-OMat) where that lies near the starting structure, and from the starting structure too where the guess goes far. A few collinear magnetic orders are tried wherever a moment survives, and the relaxation keeps the starting symmetry unless such an order lowers it. All this is at 0 K, for perfectly ordered crystals, without zero-point energy, spin–orbit coupling, a Hubbard U or long-range dispersion forces. Here r²SCAN relaxes each crystal first and searches its magnetic orders. PBE0 then relaxes it again on a coarser k-mesh, and its energy is corrected to the usual mesh by the change that r²SCAN shows between the two. In HSE06, where we tested it, that leaves an error of about 2 meV per atom in an insulator, and up to 20 in a metal. Where both functionals give a crystal no moments and a gap of over 0.15 eV, and r²SCAN shows that the coarser mesh displaces its structure, that is corrected in the same way.", "caveats": ["Spin–orbit coupling, which is left out, may narrow this gap. In our tests on 207 iodides, pooled over methods from PBE and r²SCAN to hybrids and G₀W₀, it took 0.2 eV off the gap in the median, and up to 0.5."]}, "structure": {"cell": {"a": 8.465, "c": 10.924}, "sites": [["Cs", "3a", 0, 0, 0], ["Ge", "3a", 0, 0, 0.4641], ["I", "9b", 0.1626, 0.8374, 0.3425]], "relaxed_in": "PBE0", "starting_structure": "a measured one from the Crystallography Open Database", "before_relaxation": {"space_group": "R3m", "cell": {"a": 8.358, "c": 10.61}, "sites": [["Cs", "3a", 0, 0, 0], ["Ge", "3a", 0, 0, 0.4706], ["I", "9b", 0.1639, 0.8361, 0.3391]]}}, "values": {"volume_Å3_per_atom": 45.19, "density_g_per_cm3": 4.31, "formation_energy_eV_per_atom": -0.916, "band_gap_eV": 2.05, "least_direct_gap_eV": 2.05, "magnetic_order": "none"}, "measured": ["Measured at an unlisted temperature: a = 8.358 Å and c = 10.610 Å (Stoumpos et al., Journal of the American Chemical Society, 2015; COD 4123710). The relaxed volume is 5.6% larger. In the measured cell, the relaxed fractional coordinates put every atom within 0.08 Å of its measured place."], "notes_on_the_results": {"notes": ["Relaxed CsGeI₃: space group R3m, 5 atoms in the primitive cell, 45.19 Å³ per atom, 4.31 g/cm³", "Neighbours: Cs has 12 I (6 at 4.23, 3 at 4.34 and 3 at 4.44 Å) [CsI₁₂ cuboctahedron]. Ge has 6 I (3 at 2.73 and 3 at 3.41 Å) [GeI₃ trigonal pyramid]. I has 2 Ge at 2.73 and 3.41 Å (166° apart) and 4 Cs (2 at 4.23, 1 at 4.34 and 1 at 4.44 Å).", "Formation energy: −0.916 eV per atom, from bcc Cs (space group Im-3m), Ge (space group Fd-3m) and solid I₂ (space group Cmce).", "Magnetism: no moments.", "r²SCAN had relaxed the crystal to 44.56 Å³ per atom.", "Band gap (PBE0): 2.05 eV, direct, at the zone-boundary point k = (0, 0, 1.5). Spin–orbit coupling, which is left out, may narrow this gap. In our tests on 207 iodides, pooled over methods from PBE and r²SCAN to hybrids and G₀W₀, it took 0.2 eV off the gap in the median, and up to 0.5. On this structure r²SCAN's gap is 1.24 eV, and direct. Here k is in the reciprocal axes of the conventional cell."]}, "run_times": {"this_calculation": ["r²SCAN single point, 5 runs (5 atoms): from 4 s (3×3×3 k-mesh) to 17 s (54 k-points, spin-polarised) on 4 vCPUs (Intel Xeon), summing to 50 s.", "r²SCAN relaxation, 4 runs (5 atoms): from 33 s (3×3×3 k-mesh, 10 steps) to 3.0 min (256 k-points, 13 steps) on 4 vCPUs (Intel Xeon), summing to 6.8 min.", "PBE0 relaxation (5 atoms, 3×3×3 k-mesh, 8 steps): 2.2 min on 16 vCPUs (Intel Xeon).", "PBE0 single point (5 atoms, 3×3×3 k-mesh): 14 s on 16 vCPUs (AMD EPYC).", "r²SCAN single point with band energies, 2 runs (5 atoms, 54 k-points): 6 s (bands at 3 k-points) and 14 s (bands at 35 k-points) on 4 vCPUs (Intel Xeon).", "PBE0 single point with band energies (5 atoms, 80 k-points, bands at 1 k-point): 48 s on 16 vCPUs (AMD EPYC).", "Together these used 84 vCPU-minutes."]}}